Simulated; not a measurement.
{"formula": "C12H13CuN3O8", "space_group": "P-1", "property": "effective masses", "method": {"name": "r²SCAN+rVV10 without spin–orbit coupling or phonons, as the bare bands' conductivity masses, averaged over each edge's carriers at 300 K", "program": "The DFT code and BoltzTraP2 26.3.1"}, "notes": ["A carrier's mass is the harmonic mean over directions.", "The distance to the next band is the least at one k-point, among the states within 0.1 eV of the edge.", "The moments are held in their order, which a real crystal may have lost at 300 K. Another order, even of nearly the same energy, can halve or double a heavy mass.", "Values are capped at 50 mₑ. A heavier mass is only rough, and the interpolation's noise can make it far too light.", "Coordinates of k are in the reciprocal axes of the conventional cell.", "The remaining notes are on the crystal's structure and ground state.", "r²SCAN binds monovalent Cu in oxides too weakly against divalent Cu and the metal, by about 0.1 eV for each Cu atom in our test against measurement. So it makes Cu₂O unstable against CuO and Cu, though the real one is stable.", "Without a U, the gap in r²SCAN+rVV10 of a compound with moments on an open d shell can be several times too narrow.", "r²SCAN+rVV10 can choose the wrong magnetic order, or give one to a crystal that really has none."], "caution": "Some of these results are doubtful; see the notes after them.", "structure": {"cell": {"a": 6.885, "b": 8.917, "c": 12.181, "alpha": 98.3, "beta": 105.7, "gamma": 103.42}, "sites": [["N", "2i", 0.0625, 0.2123, 0.0301], ["N", "2i", 0.2032, 0.1463, 0.599], ["N", "2i", 0.324, 0.0592, 0.6454], ["H", "2i", 0.0533, 0.5901, 0.1046], ["H", "2i", 0.0695, 0.0533, 0.2581], ["H", "2i", 0.1084, 0.523, 0.4198], ["H", "2i", 0.1371, 0.5293, 0.7698], ["H", "2i", 0.2067, 0.4453, 0.327], ["H", "2i", 0.2756, 0.8386, 0.8401], ["H", "2i", 0.3096, 0.7513, 0.7094], ["H", "2i", 0.3797, 0.6937, 0.1127], ["H", "2i", 0.4257, 0.1807, 0.0105], ["H", "2i", 0.4705, 0.0739, 0.6364], ["H", "2i", 0.4549, 0.7561, 0.4939], ["H", "2i", 0.5094, 0.9165, 0.8055], ["H", "2i", 0.5012, 0.3541, 0.4128], ["Cu", "2i", 0.2013, 0.2991, 0.4992], ["C", "2i", 0.0304, 0.1097, 0.6318], ["C", "2i", 0.0418, 0.9976, 0.7005], ["C", "2i", 0.0929, 0.3866, 0.893], ["C", "2i", 0.1242, 0.8054, 0.411], ["C", "2i", 0.1772, 0.2886, 0.959], ["C", "2i", 0.2001, 0.4535, 0.8228], ["C", "2i", 0.2345, 0.9687, 0.7087], ["C", "2i", 0.3393, 0.8635, 0.7698], ["C", "2i", 0.366, 0.2584, 0.9584], ["C", "2i", 0.3896, 0.4242, 0.82], ["C", "2i", 0.4729, 0.3282, 0.8891], ["C", "2i", 0.5021, 0.4917, 0.7406], ["O", "2i", 0.0667, 0.7035, 0.4694], ["O", "2i", 0.1135, 0.7726, 0.9787], ["O", "2i", 0.1279, 0.4232, 0.3854], ["O", "2i", 0.1464, 0.1359, 0.0944], ["O", "2i", 0.2966, 0.8303, 0.3926], ["O", "2i", 0.3023, 0.4837, 0.2304], ["O", "2i", 0.3897, 0.5171, 0.6472], ["O", "2i", 0.4337, 0.2666, 0.4461]], "relaxed_in": "r²SCAN+rVV10", "starting_structure": "a measured one from the Crystallography Open Database"}, "values": {"electron_mass_mₑ": "over 50", "electron_masses_by_direction_mₑ": {"along a": 19, "at 15° from [01−1]": "over 50", "at 17° from the normal to the ac plane": "over 50"}, "electron_density_of_states_mass_mₑ": 15, "effective_density_of_conduction_states_at_300_K_per_cm3": 1.4e+21, "conduction_bottom_at": "zone-boundary point k = (0, 0.5, 0)", "distance_to_the_next_conduction_band_of_its_spin_eV": 0.47, "hole_mass_mₑ": "over 50", "hole_masses_by_direction_mₑ": {"at 7° from b": 34, "at 10° from the normal to the bc plane": "over 50", "at 10° from c": "over 50"}, "hole_density_of_states_mass_mₑ": 15, "effective_density_of_valence_states_at_300_K_per_cm3": 1.4e+21, "valence_top_at": "zone-boundary point k = (0.5, 0, −0.5)", "distance_to_the_next_valence_band_of_its_spin_eV": 0.22}, "ground_state": {"method": "r²SCAN+rVV10", "program": "dft", "energy_above_hull_meV_per_atom": 275, "magnetic_order": "antiferromagnetic", "kind_of_order_is_decided_in_this_method": false}, "notes_on_the_results": {"notes": ["Electrons, whose edge lies at the zone-boundary point k = (0, 0.5, 0): 19.2 mₑ along a, 3500 at 15° from [01−1] and 17000 at 17° from the normal to the ac plane, with a harmonic mean of 57. Their density-of-states mass, with all bands and valleys, is 14.6 mₑ. At the edge's own wavevector, the next band of its spin lies 0.54 eV higher. Among the states within 0.1 eV of the edge, that vertical distance falls to about 0.47 eV.", "Holes, whose edge lies at the zone-boundary point k = (0.5, 0, −0.5): 33.6 mₑ at 7° from b, 270 at 10° from the normal to the bc plane and 560 at 10° from c, with a harmonic mean of 85. Their density-of-states mass, with all bands and valleys, is 14.8 mₑ. At the edge's own wavevector, the next band of its spin lies 0.25 eV lower. Among the states within 0.1 eV of the edge, that vertical distance falls to about 0.22 eV.", "HSE06 puts the conduction bottom near k = (0.33, 0.25, −0.5), so the electrons' masses may differ from these.", "HSE06 puts the valence top near k = (0.33, 0.25, −0.5), so the holes' masses may differ from these.", "The gap of these bands, 1.91 eV, is well under HSE06's, 3.65, but HSE06 can overstate the gaps of such compounds, so either may be the nearer.", "The remaining notes are on the crystal's structure and ground state.", "Its volume ends 7% smaller than in the measured structure from which it began. The calculation leaves out thermal and zero-point expansion.", "The magnetic order is undecided, since the lowest states are too close to rank with confidence.", "The gap depends on the order: in r²SCAN+rVV10 and on the same k-points, another state, with a net moment of 1.0 μB per formula unit, has a gap that is 0.08 eV narrower."], "on_the_method": {"known_error": "We have no test on magnets or on crystals of molecules or on bands as narrow as its electrons' and holes', whose masses depend strongly on the functional, and whose real carriers often hop as small polarons."}}, "run_times": {"this_property": ["r²SCAN+rVV10 single point with band energies, 5 runs (74 atoms, 72 k-points, spin-polarised): from 3.6 min (bands at 1 k-point) to 15 min (bands at 320 k-points) on 16 vCPUs (Intel Xeon), summing to 40 min.", "BoltzTraP2, band interpolation and Boltzmann transport (74 atoms, 10 bands, 46 irreducible k-points): 3 s on 4 vCPUs (AMD EPYC).", "Together these used 11 vCPU-hours."]}}